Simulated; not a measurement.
{"property": "segregation of a dopant, solute or vacancy to a planar fault", "host": "Ti", "host_structure": "hcp", "fault": "I2 stacking fault on (0 0 0 1)", "guest": "Pb on a site of Ti", "series": ["Guests on sites of Ti at the I2 stacking fault on (0 0 0 1) in hcp Ti"], "definition": "A segregation energy is that of the cell with the guest at a site, less that with it at the reference, 10.5 Å from the fault's middle. A negative one means that the fault binds the guest.", "method": "r²SCAN, with plane waves and PAW, in a fixed periodic cell of 120 sites, in which the faults lie 23 Å apart and the guest 10.2 Å from its images. The learned potential PET-MAD, which knows no charge, relaxed 15 starts, with the guest or its neighbours pushed off each site. r²SCAN relaxed every atom, from each ideal site, keeping each start's symmetry. The plane waves faded out smoothly about a cutoff of 360 eV, with Gaussian smearing of 0.2 eV, and energies are taken to zero width. It was relaxed on 3×3×1 k-points, and its energy is on 6×6×2. The DFT code's search for lower electronic states ran on each final structure, on the coarser mesh, and included magnetic ones. PBEsol and RPBE repeated the main sites as single points on r²SCAN's structures, at 330 and 330 eV. The structures were scaled by 0.989 for PBEsol and 1.011 for RPBE, which brings the pure host to that functional's own volume. There is no spin–orbit coupling, and no vibration or temperature. Neighbours are listed out to 3.51 Å, or to 1.22 times the nearest one's distance if that is more.", "known_errors": "No segregation energy has been checked directly. The changes that they imply in an intrinsic fault's energy missed their check against four measured alloys of Cu and Ag, with 5 to 10% of solute: all fell, as measured, but the median error was 75% (8 mJ/m²), and the three of Cu fell too far. Wider or longer cells, or denser k-meshes, moved the energies of ten substitutional solutes in nonmagnetic elemental metals by 0.005 eV (5%) on average, and at most by 0.02. Larger cells weren't tried in compounds. A search with three times the starts and no symmetry changed one of 13 cases drawn at random, none of them an interstitial, by over 0.01 eV. That was Ni in TiN, by 0.06, which can leave its site in several directions. A metal's expansion is an estimate, corrected by the finer mesh's stress and a guessed stiffness, and can differ by 0.05 Å from its relaxed structure's.", "doubts": ["Some of these results are doubtful; see the notes after them."], "segregation_energy_on_the_site_nearest_the_fault's_middle_eV": {"r2SCAN": -0.533, "PBEsol": -0.466, "RPBE": -0.466}, "agreement": "The methods agree on the sign. They span 0.067, or 14% of their mean size.", "sites": [{"height_ang": -1.17, "segregation_energy_eV": {"r2SCAN": -0.533, "PBEsol": -0.466, "RPBE": -0.466}, "r2SCAN": {"without_the_guest": {"stacking": "cubic", "neighbours_ang": "3 Ti at 2.888, 3 Ti at 2.895, 6 Ti at 2.936"}, "neighbours_ang": "3 Ti at 2.961, 3 Ti at 2.981, 6 Ti at 2.991", "move_off_the_site_ang": 0.04, "moment_muB": -0.0, "segregation_on_the_coarser_mesh_eV": -0.529}}, {"height_ang": -3.51, "segregation_energy_eV": {"r2SCAN": -0.343, "PBEsol": -0.294, "RPBE": -0.286}, "r2SCAN": {"without_the_guest": {"stacking": "hexagonal", "neighbours_ang": "3 Ti at 2.883, 3 Ti at 2.888, 6 Ti at 2.936"}, "neighbours_ang": "3 Ti at 2.941, 3 Ti at 2.963, 6 Ti at 2.985", "move_off_the_site_ang": 0.03, "segregation_on_the_coarser_mesh_eV": -0.338}}, {"height_ang": -5.84, "segregation_energy_eV": {"r2SCAN": -0.048}, "r2SCAN": {"without_the_guest": {"stacking": "hexagonal", "neighbours_ang": "3 Ti at 2.868, 3 Ti at 2.883, 6 Ti at 2.936"}, "neighbours_ang": "6 Ti at 2.945, 6 Ti at 2.971", "move_off_the_site_ang": 0.01, "segregation_on_the_coarser_mesh_eV": -0.058}}, {"height_ang": -8.16, "segregation_energy_eV": {"r2SCAN": 0.023}, "r2SCAN": {"without_the_guest": {"stacking": "hexagonal", "neighbours_ang": "3 Ti at 2.868, 3 Ti at 2.876, 6 Ti at 2.936"}, "neighbours_ang": "6 Ti at 2.944, 6 Ti at 2.970", "move_off_the_site_ang": 0.0, "segregation_on_the_coarser_mesh_eV": 0.019}}, {"height_ang": -10.48, "role": "the reference", "stands_at_eV": 0.0, "r2SCAN": {"without_the_guest": {"stacking": "hexagonal", "neighbours_ang": "3 Ti at 2.871, 3 Ti at 2.876, 6 Ti at 2.936"}, "neighbours_ang": "6 Ti at 2.944, 6 Ti at 2.969", "move_off_the_site_ang": 0.0}}], "change_in_the_fault's_energy_for_each_percent_of_those_sites_mJ_per_m2": {"about": "It's an estimate for dilute guests spread at random, with no segregation. One part sums the energies on the 6 atomic planes of Ti nearest the fault, and is uncertain by about 3.0, from the reference alone. The other is from the fault's own stress, as each per cent changes the lattice by +0.113%, taken as alike along all axes.", "r2SCAN": -38.8, "its_parts": {"from_the_sites": -39.7, "from_the_lattice": 0.9}}, "relaxation_volume_at_the_reference_from_the_cell's_pressure_r2SCAN_ang3": 5.9, "clean_fault_r2SCAN": {"energy_mJ_per_m2": 343, "expansion_along_the_normal_ang": 0.08, "volume_for_each_site_ang3": 17.38}, "perfect_crystal_r2SCAN": {"space_group": "P6_3/mmc (194)", "unstrained_cell_to_which_the_indices_refer": {"a_ang": 2.936, "b_ang": 2.936, "c_ang": 4.639, "alpha": 90.0, "beta": 90.0, "gamma": 120.0}, "bulk_modulus_at_fixed_shape_and_sites_GPa": 117}, "structures_r2SCAN": {"about": "The atoms are those nearest the guest, in Å from it, with z along the fault's normal.", "cell_ang": [[8.808, -5.085, 0.0], [0.0, 10.17, 0.0], [-1.468, -0.848, 23.278]], "at_a_height_of_-1.17_ang": ["Pb 0.000 0.000 0.000", "Ti 0.002 -1.741 2.395", "Ti -1.507 0.872 2.395", "Ti 1.512 0.873 2.393", "Ti -1.474 -0.851 -2.447", "Ti 1.472 -0.850 -2.448", "Ti 0.000 1.700 -2.448", "Ti 1.507 2.582 -0.055", "Ti 2.990 0.014 -0.055", "Ti -1.483 -2.597 -0.056", "Ti -2.990 0.014 -0.056", "Ti 1.483 -2.599 -0.056", "Ti -1.509 2.584 -0.056", "Ti -2.988 -1.725 2.364", "Ti 2.992 -1.724 2.364", "Ti 0.003 3.453 2.364", "Ti -0.001 -3.452 -2.427", "Ti -2.990 1.725 -2.427", "Ti 2.990 1.726 -2.427", "Ti 0.000 0.000 -4.698", "Ti 1.472 -0.847 4.641", "Ti 0.002 1.699 4.641", "Ti -1.470 -0.849 4.642", "Ti -1.471 -4.209 2.305", "Ti -4.381 0.831 2.305", "Ti 1.475 -4.210 2.304", "Ti -2.908 3.382 2.304", "Ti 4.390 -0.847 -2.387", "Ti 1.462 4.225 -2.387", "Ti 2.928 -3.380 -2.387"], "at_the_reference": ["Pb 0.000 0.000 0.000", "Ti 1.493 -0.862 2.386", "Ti 1.491 -0.861 -2.389", "Ti 0.000 1.724 2.386", "Ti 0.000 1.722 -2.389", "Ti -1.493 -0.862 2.387", "Ti -1.491 -0.861 -2.389", "Ti -1.452 -2.589 -0.005", "Ti -2.968 0.037 -0.005", "Ti 1.516 2.552 -0.005", "Ti 2.968 0.037 -0.005", "Ti 1.453 -2.590 -0.005", "Ti -1.516 2.553 -0.005", "Ti 2.979 1.720 2.355", "Ti 0.000 -3.440 2.355", "Ti -2.979 1.720 2.355", "Ti 2.979 1.720 -2.358", "Ti 0.000 -3.439 -2.358", "Ti -2.978 1.720 -2.358", "Ti 0.000 0.000 4.617", "Ti 0.001 0.001 -4.629", "Ti -4.390 -0.830 2.333", "Ti -2.913 -3.387 2.333", "Ti 2.914 -3.387 2.333", "Ti -1.477 4.217 2.333", "Ti 2.914 -3.387 -2.338", "Ti 4.390 -0.830 -2.337", "Ti -1.476 4.217 -2.338", "Ti 1.476 4.217 -2.337", "Ti -4.368 -2.522 -0.005"]}, "notes_on_the_results": {"doubts": ["r²SCAN gave the host's atoms moments of up to 0.24 μB, though it isn't a magnet. It tends to overstate metals' magnetism."]}, "run_times": ["r²SCAN relaxation of the perfect crystal, in the DFT code (2 atoms): 17 s on 8 vCPUs (AMD EPYC).", "r²SCAN relaxation of a fault, with single points of it and of the perfect crystal, in the DFT code (10 atoms): 127 s on 16 vCPUs (AMD EPYC).", "a search of a guest's sites and forms on the learned potential PET-MAD (120 atoms): 30 s on 16 vCPUs (Intel Xeon).", "r²SCAN runs of the wide cell without a guest, in the DFT code, 2 runs (120 atoms): 85 to 194 s each on 16 vCPUs (AMD EPYC).", "r²SCAN relaxation and single point of a guest at one site, in the DFT code, 5 runs (120 atoms): 547 to 3,890 s each on 32 vCPUs (AMD EPYC, AMD EPYC 9755).", "PBEsol search for the perfect crystal's volume, in the DFT code (2 atoms): 5 s on 8 vCPUs (AMD EPYC).", "PBEsol single points on r²SCAN's structures, in the DFT code, 2 runs (120 atoms): 486 to 567 s each on 16 vCPUs (AMD EPYC 9755, Intel Xeon 6975P-C).", "PBEsol single points on r²SCAN's structures, in the DFT code (120 atoms): 28 s on one H100.", "RPBE search for the perfect crystal's volume, in the DFT code (2 atoms): 7 s on 8 vCPUs (AMD EPYC).", "RPBE single points on r²SCAN's structures, in the DFT code, 2 runs (120 atoms): 506 to 744 s each on 16 vCPUs (Intel Xeon, Intel Xeon 6975P-C).", "RPBE single points on r²SCAN's structures, in the DFT code (120 atoms): 33 s on one H100."]}